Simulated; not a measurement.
{"formula": "Mo2TeSe3", "space_group": "P3m1", "property": "Bader charges", "method": {"name": "r²SCAN+rVV10, with Bader's analysis of the density", "program": "our DFT code", "known_error": "In our tests on over 100 crystals, our DFT code's and VASP's mean charges of an element differed by 0.01 e in the median, and by about 0.3 e at most, in perchlorates, where our DFT code's match a calculation with all the electrons."}, "notes": ["Sites are numbered by element in the order of the structure's list, and are given only where an element's atoms differ by 0.05 e or more.", "A Bader charge is not an oxidation state: in a salt it's usually smaller, and in an alloy it also counts how the atoms share the space.", "Our own script averages the atoms' charges, and gives any maximum of the density on a bond between two like atoms of a non-metal or metalloid to those atoms.", "The values leave out spin–orbit coupling.", "The remaining notes are on the crystal's structure and ground state.", "Without spin–orbit coupling, a narrow gap in r²SCAN+rVV10 of a compound of Sb, Te, Hg or Tl can be too wide as well as too narrow."], "caution": "The crystal's structure or ground state is in some doubt; see the notes after the results.", "structure": {"cell": {"a": 3.362, "c": 13.361}, "sites": [["Mo", "1a", 0, 0, 0], ["Mo", "1b", "1/3", "2/3", 0.4839], ["Te", "1a", 0, 0, 0.6244], ["Se", "1a", 0, 0, 0.3624], ["Se", "1b", "1/3", "2/3", 0.1228], ["Se", "1b", "1/3", "2/3", 0.8774]], "relaxed_in": "r²SCAN+rVV10", "starting_structure": "a calculated one from the Materials Project"}, "values": {"mean_charges_e": {"Mo": 0.97, "Te": -0.29, "Se": -0.55}, "charges_of_unlike_sites_e": {"Mo1": 1.08, "Mo2": 0.85}, "mean_basin_volumes_Å3": {"Mo": 14.4, "Te": 28.0, "Se": 24.7}}, "ground_state": {"method": "r²SCAN+rVV10", "program": "our DFT code", "energy_above_hull_meV_per_atom": 21, "magnetic_order": "none"}, "notes_on_the_results": {"notes": ["The remaining notes are on the crystal's structure and ground state.", "Learned potentials relaxed some other structures of this formula and put them higher, and DFT didn't calculate them, so one may still be lower."]}, "run_times": {"this_property": ["Our DFT code, r²SCAN+rVV10 single point with Bader charges (6 atoms, 363 k-points): 24 s on 4 vCPUs (AMD EPYC)."]}}